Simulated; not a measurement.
{"formula": "VSbO5", "space_group": "C2/c", "property": "Bader charges", "method": {"name": "r²SCAN, with Bader's analysis of the density", "program": "our DFT code", "known_error": "In our tests on over 100 crystals, our DFT code's and VASP's mean charges of an element differed by 0.01 e in the median, and by about 0.3 e at most, in perchlorates, where our DFT code's match a calculation with all the electrons."}, "notes": ["Sites are numbered by element in the order of the structure's list, and are given only where an element's atoms differ by 0.05 e or more.", "A Bader charge is not an oxidation state: in a salt it's usually smaller, and in an alloy it also counts how the atoms share the space.", "Our own script averages the atoms' charges, and gives any maximum of the density on a bond between two like atoms of a non-metal or metalloid to those atoms.", "The values leave out spin–orbit coupling.", "The remaining notes are on the crystal's structure and ground state.", "In our tests on thirteen oxides of pentavalent V, the gap in r²SCAN was from 13% narrower than the measured one to 30% wider, and more often wider."], "values": {"mean_charges_e": {"V": 2.33, "Sb": 3.18, "O": -1.1}, "charges_of_unlike_sites_e": {"O1": -1.22, "O2": -1.05, "O3": -1.1}, "mean_basin_volumes_Å3": {"V": 7.6, "Sb": 8.8, "O": 16.4}}, "structure": {"cell": {"a": 7.085, "b": 8.637, "c": 7.204, "beta": 113.9}, "sites": [["V", "4e", 0, 0.3366, 0.25], ["Sb", "4a", 0, 0, 0], ["O", "4e", 0, 0.9219, 0.25], ["O", "8f", 0.0769, 0.2147, 0.1091], ["O", "8f", 0.202, 0.4481, 0.406]], "relaxed_in": "r²SCAN", "starting_structure": "a calculated one, made by putting other elements into a structure from the Materials Project or the Crystallography Open Database and relaxing it with the learned potential PET-OMat"}, "ground_state": {"method": "r²SCAN", "program": "our DFT code", "energy_above_hull_meV_per_atom": 0, "magnetic_order": "none"}, "notes_on_the_results": {"notes": ["The basins leave out 2% of the cell, where the density is under 0.001 electrons per bohr³."]}, "run_times": {"this_property": ["Our DFT code, r²SCAN single point with Bader charges (14 atoms, 245 k-points): 10 s on 16 vCPUs (AMD EPYC)."]}}